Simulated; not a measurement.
{"material": "amorphous SiO₂/largely crystalline HfO₂ with an oxide layer of 75% Nb and 25% Ge", "family": "dipole layers between amorphous silica and largely crystalline hafnia", "design": {"dopant": "Ge", "codopant": "Nb", "share": 75}, "added_cations_1e14_per_cm2": {"Ge": 1.81, "Nb": 5.44}, "method": "Learned potentials made this structure. NEP89 quenched the two films, and PET-MAD relaxed them, and then, with every mass set to 25 u, melted the middle of the stack at 5000 K, held it at 3200 K for 4.5 ps, cooled it to 1400 K in 9 ps and then to 100 K, and relaxed it. r²SCAN at 500 eV (PAW, Γ point, dipole correction) then relaxed it for up to 12 steps, towards 0.12 eV/Å. Atoms tagged 0 stayed where the potentials put them, and those tagged 2 moved as one body. The undoped stacks' and crystalline oxides' values were calculated beforehand in the DFT code, with the same PAW files. A threshold shift is the vacuum step of a blank, which is the same stack with a layer of HfO₂, less this stack's.", "check_against_measurements": "This method missed its check: for six elements, differences between mean shifts were 0.32 V off, where 0.25 was allowed and predicting no change gives 0.44. That supports a large change's direction, and not its size. The other quantities are unchecked. No measured shift was compared for Ge. No measured shift was compared for Nb.", "limits": "There is no silicon channel, gate metal or fixed charge, and the layer was put at the interface by hand. The potentials have no explicit long-range electrostatics. PET-MAD's energies favour large dipoles more than r²SCAN's do, so it probably exaggerates differences between layers. The slab's free faces can set its gap. The melt's height is fixed by an assumed volume for each oxide, which the added thickness mostly repeats.", "note": "This is one small glass. Its step scatters from glass to glass by 0.6 to 1.2 V, depending on the layer, so only the mean of many is a prediction. A state's shares are as the DFT code divides it among the atoms, and another division would give other shares.", "zero_of_the_shifts": "The blank only adds HfO₂ to HfO₂, which should shift nothing, yet its vacuum step lies 0.26 ± 0.05 V from that of the stack with no layer, for an unknown cause. So the zero of these shifts is unsure by about that much, and those from the blank were mostly more negative than the measured ones. This layer's mean shift is negative from the blank and positive from the stack with no layer, so the calculation doesn't show which way it moves a threshold.", "threshold_shift_of_all_cells_V": {"mean": -0.16, "standard_error": 0.061, "cells": 126, "mean_from_the_stack_with_no_layer": 0.1}, "r2SCAN": {"vacuum_step_hafnia_less_silica_eV": -1.166, "slab_gap_eV": 3.261, "highest_filled_state_shares": {"Si": 0.0, "O": 0.94, "Hf": 0.05, "Nb": 0.01, "Ge": 0.0}, "lowest_empty_state_shares": {"Si": 0.01, "O": 0.34, "Hf": 0.01, "Nb": 0.6, "Ge": 0.04}, "threshold_shift_V": -0.916, "largest_force_left_eV_per_angstrom": 0.088, "dopants": {"Ge": {"effective_coordination_number": 4.89, "oxygen_bond_angstrom": 1.818, "share_of_its_oxygens_on_Si": 0.3, "share_of_its_oxygens_on_Hf": 0.1}, "Nb": {"effective_coordination_number": 4.91, "oxygen_bond_angstrom": 1.939, "share_of_its_oxygens_on_Si": 0.12, "share_of_its_oxygens_on_Hf": 0.54}}, "Si_O_Si_bridges": 45, "oxygens_on_one_Si": 6, "O_O_bonds": 0}, "structure_from_the_learned_potentials": {"cell_angstrom": [10.5, 10.5, 30.0], "elements": "Si Si Si O O Si O Si O O O O O Si O Si O Si O O O Si O O Si O O O O O Si Si Si O Si Si O Si O O O O Si O Si O O O O O Si Si O O O Si Si O O O Si O O Si O O O O O O O O Hf O O O Hf O O O O O O O O O O O Hf Hf O O O O Hf O Hf Hf Hf Hf Hf O O O O Hf O Hf O Hf Hf O O O O Hf O O Hf O Hf Hf Hf O O Hf Hf O Hf Hf O O O O Hf O O O O O O O O O O Nb Nb O O Ge O O O O O O O Ge O Nb O Nb O Nb O Nb O O O O O", "tags": "100000100111101010100010000011111100110000011010001111111110111101101000122212212212222111111221112121211212122211211122211221112212212111221221111111111111111111111111111", "positions_angstrom": [[4.125, 5.777, 11.979], [4.351, 6.326, 9.018], [2.448, 8.462, 8.169], [2.838, 4.144, 6.329], [7.627, 9.33, 5.471], [5.653, 1.527, 7.918], [5.209, 0.7, 9.209], [7.677, 0.293, 6.166], [6.146, 0.677, 6.599], [0.464, 4.506, 12.704], [8.001, 6.349, 18.841], [3.751, 6.231, 10.488], [6.868, 7.866, 12.175], [7.079, 5.138, 6.271], [6.723, 10.398, 12.704], [1.261, 4.443, 6.579], [1.792, 4.024, 10.496], [0.442, 7.311, 6.52], [4.932, 9.258, 10.962], [1.574, 8.473, 6.786], [0.241, 3.421, 5.778], [9.214, 2.897, 6.094], [8.436, 5.581, 12.376], [8.537, 1.519, 5.435], [8.112, 7.9, 6.101], [5.745, 7.101, 8.86], [7.882, 7.853, 7.722], [10.353, 6.924, 7.97], [9.683, 3.97, 10.501], [0.711, 0.307, 10.863], [0.092, 7.587, 9.462], [9.704, 10.257, 10.714], [7.19, 6.353, 11.708], [0.294, 6.2, 10.262], [7.291, 6.694, 8.711], [4.309, 4.074, 7.007], [3.505, 6.994, 12.838], [8.161, 10.253, 13.447], [3.362, 9.729, 8.517], [4.557, 2.524, 7.32], [8.149, 4.062, 5.71], [8.451, 0.153, 7.583], [8.473, 1.536, 8.452], [9.598, 8.753, 10.037], [4.136, 10.255, 9.904], [7.405, 5.312, 7.863], [1.49, 8.384, 9.456], [3.285, 7.091, 8.083], [7.002, 2.208, 8.522], [9.685, 7.836, 5.667], [5.805, 9.096, 12.349], [9.428, 4.311, 12.109], [7.806, 6.472, 10.193], [2.795, 6.569, 18.901], [8.686, 3.126, 12.946], [8.554, 2.678, 14.519], [1.912, 0.775, 11.819], [8.942, 0.942, 9.902], [8.587, 1.007, 14.422], [4.376, 4.826, 8.442], [1.846, 3.839, 12.097], [5.762, 5.561, 11.959], [1.806, 2.265, 12.432], [0.508, 4.651, 9.746], [0.984, 4.418, 8.198], [3.208, 0.634, 10.882], [4.111, 1.27, 17.075], [9.368, 2.627, 7.692], [7.28, 3.05, 15.402], [7.318, 6.586, 5.537], [1.026, 5.926, 5.941], [5.529, 4.662, 6.082], [1.375, 9.845, 20.45], [3.861, 6.383, 22.743], [6.348, 1.137, 24.502], [3.861, 9.882, 22.744], [6.793, 2.842, 20.404], [6.391, 6.383, 22.545], [1.144, 6.379, 22.566], [8.442, 2.932, 19.088], [6.347, 4.634, 24.499], [3.549, 1.129, 24.562], [5.293, 1.128, 20.835], [8.788, 8.131, 24.565], [1.103, 4.63, 24.522], [6.348, 8.14, 24.495], [9.118, 2.876, 22.75], [1.379, 1.017, 15.778], [6.632, 9.943, 20.411], [6.675, 6.407, 20.407], [5.237, 8.171, 20.947], [10.108, 4.454, 17.337], [9.338, 1.275, 17.117], [6.39, 9.89, 22.541], [2.4, 6.38, 24.145], [5.007, 8.914, 13.75], [1.349, 6.431, 20.475], [9.356, 1.113, 19.259], [10.235, 1.128, 23.045], [5.643, 2.373, 16.581], [7.641, 9.881, 24.13], [5.267, 4.58, 20.754], [1.145, 9.881, 22.564], [4.516, 4.362, 17.279], [2.489, 4.727, 20.668], [2.4, 2.879, 24.145], [7.74, 4.682, 20.703], [10.232, 4.628, 23.048], [4.52, 6.306, 15.285], [7.641, 6.381, 24.132], [2.4, 9.88, 24.146], [9.117, 9.879, 22.748], [0.022, 8.142, 20.932], [5.254, 9.681, 18.962], [6.392, 2.879, 22.542], [1.604, 2.813, 20.454], [2.83, 8.614, 15.347], [7.99, 10.086, 18.593], [7.64, 2.877, 24.131], [3.548, 8.13, 24.562], [4.979, 4.633, 23.026], [3.962, 4.834, 19.233], [9.241, 4.802, 19.204], [1.145, 2.874, 22.563], [3.863, 2.882, 22.746], [9.211, 8.117, 19.034], [4.063, 1.029, 19.033], [0.021, 4.548, 20.788], [4.978, 8.134, 23.024], [4.98, 1.132, 23.025], [2.613, 8.13, 20.844], [1.104, 8.132, 24.522], [8.787, 4.627, 24.563], [9.252, 6.243, 14.921], [10.234, 8.13, 23.047], [7.849, 1.068, 20.688], [2.567, 1.011, 20.578], [0.611, 2.295, 18.675], [1.104, 1.132, 24.522], [8.79, 1.127, 24.564], [1.932, 5.417, 14.898], [9.118, 6.38, 22.753], [3.547, 4.632, 24.56], [0.481, 7.08, 16.527], [10.276, 9.657, 15.977], [3.582, 4.626, 15.657], [0.238, 5.438, 15.804], [0.069, 1.157, 20.921], [0.33, 8.351, 14.06], [9.596, 7.97, 15.417], [1.983, 3.64, 16.553], [5.849, 2.42, 18.645], [10.488, 6.518, 19.038], [5.226, 6.603, 19.004], [8.178, 9.103, 14.638], [8.564, 8.274, 16.977], [4.452, 3.224, 14.958], [3.956, 7.674, 14.371], [6.67, 0.544, 16.34], [0.595, 2.419, 16.689], [1.982, 10.356, 13.162], [3.953, 8.161, 19.437], [3.229, 2.931, 19.182], [1.386, 9.702, 14.824], [10.477, 9.815, 19.004], [8.291, 10.267, 16.567], [10.01, 3.156, 15.173], [7.78, 8.226, 20.497], [9.207, 10.091, 12.246], [3.302, 4.464, 12.51], [2.816, 9.649, 18.87]]}, "structure_after_r2SCAN": {"cell_angstrom": [10.5, 10.5, 30.0], "elements": "Si Si Si O O Si O Si O O O O O Si O Si O Si O O O Si O O Si O O O O O Si Si Si O Si Si O Si O O O O Si O Si O O O O O Si Si O O O Si Si O O O Si O O Si O O O O O O O O Hf O O O Hf O O O O O O O O O O O Hf Hf O O O O Hf O Hf Hf Hf Hf Hf O O O O Hf O Hf O Hf Hf O O O O Hf O O Hf O Hf Hf Hf O O Hf Hf O Hf Hf O O O O Hf O O O O O O O O O O Nb Nb O O Ge O O O O O O O Ge O Nb O Nb O Nb O Nb O O O O O", "tags": "100000100111101010100010000011111100110000011010001111111110111101101000122212212212222111111221112121211212122211211122211221112212212111221221111111111111111111111111111", "positions_angstrom": [[4.189, 5.763, 11.955], [4.351, 6.326, 9.018], [2.448, 8.462, 8.169], [2.838, 4.144, 6.329], [7.627, 9.33, 5.471], [5.653, 1.527, 7.918], [5.265, 0.646, 9.182], [7.677, 0.293, 6.166], [6.146, 0.677, 6.599], [0.539, 4.514, 12.68], [8.411, 6.143, 18.683], [3.759, 6.229, 10.486], [6.934, 7.828, 12.138], [7.079, 5.138, 6.271], [6.87, 10.363, 12.658], [1.261, 4.443, 6.579], [1.848, 4.032, 10.472], [0.442, 7.311, 6.52], [4.988, 9.26, 10.966], [1.574, 8.473, 6.786], [0.241, 3.421, 5.778], [9.214, 2.897, 6.094], [8.474, 5.518, 12.351], [8.537, 1.519, 5.435], [8.112, 7.9, 6.101], [5.745, 7.101, 8.86], [7.882, 7.853, 7.722], [10.353, 6.924, 7.97], [9.74, 3.941, 10.485], [0.78, 0.346, 10.749], [0.11, 7.574, 9.46], [9.778, 10.268, 10.648], [7.244, 6.311, 11.68], [0.313, 6.192, 10.265], [7.291, 6.694, 8.711], [4.309, 4.074, 7.007], [3.64, 7.0, 12.822], [8.313, 10.179, 13.384], [3.362, 9.729, 8.517], [4.557, 2.524, 7.32], [8.149, 4.062, 5.71], [8.451, 0.153, 7.583], [8.473, 1.536, 8.452], [9.625, 8.774, 9.966], [4.181, 10.233, 9.893], [7.405, 5.312, 7.863], [1.514, 8.356, 9.466], [3.285, 7.091, 8.083], [7.002, 2.208, 8.522], [9.685, 7.836, 5.667], [5.908, 9.086, 12.324], [9.504, 4.284, 12.088], [7.854, 6.453, 10.169], [3.202, 6.387, 18.761], [8.833, 3.049, 12.894], [8.796, 2.578, 14.458], [1.968, 0.776, 11.744], [8.961, 0.95, 9.893], [8.795, 0.913, 14.355], [4.376, 4.826, 8.442], [1.913, 3.831, 12.068], [5.816, 5.524, 11.903], [1.851, 2.252, 12.388], [0.546, 4.65, 9.744], [0.984, 4.418, 8.198], [3.282, 0.67, 10.833], [4.419, 1.112, 16.95], [9.368, 2.627, 7.692], [7.553, 2.981, 15.362], [7.318, 6.586, 5.537], [1.026, 5.926, 5.941], [5.529, 4.662, 6.082], [1.783, 9.661, 20.29], [4.33, 6.194, 22.599], [6.817, 0.948, 24.358], [4.33, 9.694, 22.6], [7.197, 2.664, 20.261], [6.859, 6.195, 22.401], [1.612, 6.19, 22.422], [8.825, 2.75, 18.978], [6.816, 4.446, 24.355], [4.018, 0.941, 24.419], [5.728, 0.949, 20.681], [9.257, 7.942, 24.421], [1.572, 4.441, 24.378], [6.817, 7.951, 24.351], [9.586, 2.688, 22.606], [1.623, 0.867, 15.669], [7.058, 9.766, 20.267], [7.104, 6.231, 20.252], [5.683, 7.986, 20.795], [10.446, 4.293, 17.208], [9.654, 1.162, 17.003], [6.859, 9.701, 22.397], [2.869, 6.192, 24.002], [5.158, 8.907, 13.75], [1.788, 6.246, 20.334], [9.748, 0.936, 19.141], [10.704, 0.939, 22.901], [5.89, 2.287, 16.445], [8.11, 9.693, 23.986], [5.707, 4.394, 20.605], [1.613, 9.693, 22.42], [4.829, 4.213, 17.116], [2.936, 4.556, 20.551], [2.868, 2.69, 24.001], [8.174, 4.514, 20.591], [10.701, 4.439, 22.904], [4.778, 6.229, 15.193], [8.11, 6.192, 23.988], [2.868, 9.692, 24.002], [9.586, 9.69, 22.604], [0.477, 7.966, 20.778], [5.653, 9.498, 18.826], [6.861, 2.691, 22.398], [2.021, 2.642, 20.315], [2.998, 8.524, 15.313], [8.34, 9.964, 18.471], [8.109, 2.689, 23.987], [4.017, 7.942, 24.418], [5.448, 4.444, 22.882], [4.377, 4.652, 19.11], [9.645, 4.606, 19.106], [1.614, 2.686, 22.419], [4.332, 2.693, 22.602], [9.627, 7.909, 18.842], [4.454, 0.847, 18.9], [0.471, 4.343, 20.654], [5.447, 7.946, 22.88], [5.449, 0.944, 22.881], [3.066, 7.949, 20.72], [1.573, 7.943, 24.378], [9.256, 4.439, 24.419], [9.478, 6.109, 14.818], [10.702, 7.942, 22.904], [8.273, 0.888, 20.581], [2.985, 0.827, 20.427], [0.979, 2.16, 18.54], [1.573, 0.943, 24.378], [9.259, 0.938, 24.42], [2.198, 5.382, 14.831], [9.587, 6.191, 22.609], [4.016, 4.443, 24.416], [0.647, 6.987, 16.445], [10.469, 9.556, 15.833], [3.854, 4.512, 15.518], [0.491, 5.346, 15.688], [0.506, 0.965, 20.772], [0.515, 8.209, 13.952], [9.773, 7.851, 15.275], [2.287, 3.494, 16.37], [6.202, 2.301, 18.5], [10.891, 6.313, 18.932], [5.637, 6.419, 18.863], [8.349, 8.999, 14.533], [8.793, 8.143, 16.844], [4.722, 3.124, 14.788], [4.154, 7.617, 14.359], [6.935, 0.44, 16.24], [0.875, 2.294, 16.569], [2.048, 10.295, 13.034], [4.372, 7.98, 19.305], [3.609, 2.76, 19.043], [1.566, 9.588, 14.708], [10.855, 9.634, 18.848], [8.547, 10.168, 16.47], [10.268, 3.026, 15.056], [8.222, 8.048, 20.311], [9.36, 10.044, 12.189], [3.37, 4.448, 12.487], [3.207, 9.447, 18.729]]}, "run_times": ["melt and quench of 2 cells with the learned potential PET-MAD, 64 runs (171 atoms): 3,231 to 6,951 s each on 4 vCPUs (AMD EPYC).", "r²SCAN relaxation, 127 runs (171 atoms): 97 to 907 s each on 16 vCPUs (AMD EPYC, Intel Xeon).", "HSE06 single point, 4 runs (171 atoms): 388 to 1,281 s each on 16 vCPUs (AMD EPYC, Intel Xeon)."]}